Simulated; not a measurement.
{"film": "amorphous InGaZnO₄", "defect": "one added H", "method": "Plane-wave PAW DFT in VASP 6.6.1, with the potentials In_d, Ga_d_GW, Zn, O and H, at 450 eV, in a periodic amorphous cell of about 72 metal atoms, made self-consistent at the one k-point (¼, ¼, ¼). Each run begins with a rough one in PBEsol, which in a charged cell gives a BRMIX warning, as it starts from neutral atoms. Every run is a single point at a structure that r²SCAN relaxed in our DFT code, in a cell that a learned potential had quenched. A defect's structure is a minimum from a search about one site. It needn't be the lowest there, nor its charge the stable one. The cell has one defect for about 100 O, and a uniform background cancels any charge. Its O are matched to the perfect film's by the least movement, which also names any vacant site, and a distance from the defect is from the nearest of that site and its H. r²SCAN and LAK are meta-GGAs, and HSE06 is a screened hybrid. A quadrupole coupling, as NMR sees it, is C_Q = eQV_zz/h, where V_zz is the largest principal value in size of the electric field gradient at the nucleus, with the atoms at rest and no spin. η is that tensor's asymmetry, from 0 to 1, and near 1 the sign of C_Q means little. Q is 2.85783 for ²H, −25.58 for ¹⁷O, 772 for ¹¹⁵In, 107 for ⁷¹Ga and 122 for ⁶⁷Zn, in mb (Pyykkö, Mol. Phys. 116, 1328, 2018), the last good to 8%. The cores are frozen, so their polarisation is left out. The atoms described are any H, any hydroxyl's O, the nearest metal to any H on metal and, where electrons are trapped, the nearby metal or pair of metals whose spheres gain most s electrons in r²SCAN. Beside an H, those must also match the metals that hold the electrons in our DFT code. If that leaves no O or no metal, the most changed one is added, which is that within 4 Å whose 1s level the defect moves most, up or down. In, Ga and Zn count as bonded to O within 2.65, 2.35 and 2.5 Å, and to H within 2.45, 2.2 and 2.25, and H to O within 1.3.", "film's_making": "The film is modelled by 8 cubic, periodic and stoichiometric cells of 168 atoms, with no surface and no hydrogen of their own. A learned potential cooled each from a melt, at 10 K/ps from 1,900 to 700 K, at no pressure. r²SCAN relaxed the cells to zero pressure, though a cube keeps a shear stress of about 1 GPa, and aged them: it put a vacancy (neutral, and +2) or a proton at each O, or a hydride beside each metal atom, relaxed, undid that and relaxed again, and kept any form that was over 0.04 eV lower with no O–O or metal–metal bond. A wider search can still find lower ones. A sputtered or ALD film isn't made so, and its structure may differ.", "known_errors": "Against PySCF's r²SCAN with all electrons in 11 small molecules, the gradients at In, Ga and Zn were on average 10 to 12% too small with the usual potentials, and 2 to 4% with semicore ones, which free the next s and p shells. With either they were about 4% too small at O, and 3% too large at H. In four cells of amorphous InGaZnO₄, semicore potentials raised In's by 10%, Ga's by 9% and Zn's by 4%. No value here is corrected for that. In five defects' cells with the usual potentials, a cutoff of 600 eV or four k-points moved an element's in r²SCAN by under 1% on average. No larger cell was tried, and no second code has repeated a film.", "lab_check": "Against seven measured couplings of Zn, Ga and O in crystalline oxides and hydroxides, r²SCAN's median miss was 20%, which misses our bar of 15%, LAK's 20% and HSE06's 18%. r²SCAN's were 20 to 26% too small at three Ga, 43% at the one Zn, and up to 17% too large at three O. With semicore potentials, which we tried afterwards, its median miss was 18%. We found none at In or H, or in a film.", "series": "Quadrupole couplings: added H atoms in amorphous InGaZnO₄", "cell": {"name": "cell 1, site 77", "atoms_with_no_defect": "In24 Ga24 Zn24 O96", "side_Å": 12.93, "film's_density_g/cm³": 5.84}, "charge": "+1", "hydrogen_is": "a hydroxyl", "atoms_within_4_Å_of_the_defect_or_described_below,_by_their_numbers_in_this_cell,_xyz_in_Å": "H 168: 0.00 0.00 0.00; O 145: -0.73 0.64 0.11; O 77: 0.88 -1.24 0.99; Zn 49: -1.71 0.24 -1.53; O 102: -0.81 -1.50 -1.65; Zn 69: 2.03 0.42 1.32; In 8: -0.73 -0.29 2.34; In 15: 0.15 2.56 0.05; O 109: 2.05 1.73 -0.09; O 96: 0.54 1.39 2.30; In 7: 0.10 -2.75 -0.19; O 136: -2.25 -1.64 1.70; O 144: -1.24 1.00 -3.21; O 146: -3.37 1.03 -0.88; Zn 68: 1.85 -2.28 2.43; O 131: -1.74 3.33 0.66; O 91: 3.97 -0.22 -0.41", "nuclei": [{"nucleus": "²H of atom 168", "is": "a hydroxyl's H", "neighbours_(and_how_many_O_each_metal_has)": "nearest O at 0.979 and 1.81 Å; its O has Zn at 1.95 Å (4 O), In at 2.11 Å (6 O), In at 2.41 Å (6 O)", "C_Q_MHz": {"r²SCAN": 0.247, "LAK": 0.245, "HSE06": 0.249}, "η": {"r²SCAN": 0.02, "LAK": 0.02, "HSE06": 0.02}}, {"nucleus": "¹⁷O of atom 145", "is": "a hydroxyl's O", "neighbours_(and_how_many_O_each_metal_has)": "Zn at 1.95 Å (4 O), In at 2.11 Å (6 O), In at 2.41 Å (6 O); H at 0.979 Å", "from_the_defect_Å": 0.98, "in_the_perfect_film": "Zn at 1.97 Å (4 O), Zn at 2.03 Å (4 O), In at 2.11 Å (6 O), In at 2.19 Å (6 O)", "moved_from_there_Å": 0.77, "in_the_perfect_film_in_r²SCAN": {"C_Q_MHz": -2.95, "η": 0.1}, "C_Q_MHz": {"r²SCAN": -4.9, "LAK": -5.24, "HSE06": -4.89}, "η": {"r²SCAN": 0.33, "LAK": 0.35, "HSE06": 0.32}}, {"nucleus": "¹¹⁵In of atom 8", "is": "the most changed metal within 4 Å", "neighbours": "O at 2.11, 2.12, 2.16, 2.18, 2.30 and 2.41 Å; nearest metal Ga at 3.00 Å", "from_the_defect_Å": 2.46, "in_the_perfect_film": "O at 2.15, 2.16, 2.19, 2.19, 2.24 and 2.24 Å; nearest metal Zn at 3.03 Å", "moved_from_there_Å": 0.1, "in_the_perfect_film_in_r²SCAN": {"C_Q_MHz": -133, "η": 0.45}, "C_Q_MHz": {"r²SCAN": -206, "LAK": -204, "HSE06": -221}, "η": {"r²SCAN": 0.33, "LAK": 0.33, "HSE06": 0.33}}], "other_atoms_within_4_Å": {"columns": "the atom (and its neighbours), its distance from the defect in Å, C_Q in MHz in the perfect film in r²SCAN, the same here in r²SCAN, LAK and HSE06, and η here in r²SCAN", "rows": ["O 77 (In2Zn2) 1.81 -3.35 -3.48 -3.23 -3.65 0.41", "Zn 49 (4 O) 2.31 29.9 28.1 28.5 28.3 0.13", "O 102 (In2Zn) 2.37 3.34 3.07 2.77 3.31 0.60", "Zn 69 (4 O) 2.46 -20.4 -22.5 -22.8 -23.5 0.49", "In 15 (6 O) 2.56 266 287 285 300 0.26", "O 109 (InGaZn) 2.68 5.27 5.45 5.02 5.66 0.64", "O 96 (In3Zn) 2.74 -2.09 -2.73 -2.44 -2.98 0.81", "In 7 (5 O) 2.76 272 239 237 252 0.90", "O 136 (InGaZn) 3.26 4.85 4.81 4.42 5.04 0.79", "O 144 (GaZn2) 3.58 4.93 4.60 4.22 4.75 0.39", "O 146 (Zn4) 3.64 -2.39 -2.67 -2.51 -2.77 0.56", "Zn 68 (5 O) 3.81 -22.7 -22.4 -22.8 -23.2 0.34", "O 131 (InGaZn, was InGaZn2) 3.82 -3.56 4.58 4.17 4.82 0.72", "O 91 (InGaZn) 3.99 4.29 4.49 4.22 4.65 0.85"]}, "run_times": ["r²SCAN ground state, with core levels and field gradients, in VASP, 2 runs (168 to 169 atoms): 577 to 849 s each on 16 vCPUs (AMD EPYC).", "LAK ground state, with core levels and field gradients, in VASP (169 atoms): 887 s on 16 vCPUs (AMD EPYC).", "HSE06 ground state, with core levels and field gradients, in VASP (169 atoms): 4,209 s on 16 vCPUs (AMD EPYC)."]}